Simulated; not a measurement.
{"formula": "SnGeO4", "space_group": "Cmmm", "property": "point defect", "of": {"defect": "F on O's site", "site": ["O", "4i", 0, 0.3166, 0]}, "method": {"name": "r²SCAN supercell at one k-point, searched from several starting structures in PBEsol, corrected for its size, and set against HSE06's band edges", "program": "VASP 6.6.1, with our DFT code for the band edges and the permittivity, and pydefect 0.10.1 for the correction", "known_error": "Twenty donors' levels were 0.15 eV from measured ones on average, but the seven deeper than 0.1 eV were 0.4 off and the worst 1.4; formation energies were 0.5 eV off for Schottky and Frenkel pairs, nearly all in halides, and a like calculation of neutral oxygen vacancies was 0.8 eV off."}, "notes": ["Charges from +1 to −1 were calculated, in a supercell of 78 atoms whose images lie 9.7 Å apart. There, at one mean-value k-point, away from Γ, VASP relaxed nine defect structures with PBEsol, and then, with r²SCAN, the best at each charge that the defect held. A relaxation stops, often at its first step in the second functional, once it is predicted to gain under 4 meV more in the first or 8 meV in the second, and that gain is counted. One that runs out of steps may have up to 50 meV left. The size correction (after Kumagai and Oba) uses a static permittivity of 11.7 to 13.8 by axis. Of two sites it is on the one that is lowest at a charge of +1, by 0.42 eV in PBEsol. Its other charges were started only there, and on another site its levels may differ.", "The remaining notes are on the crystal's structure and ground state.", "The gap of an oxide of Zn, Cd, In or tetravalent Sn in r²SCAN is often half the real one."], "caution": "Some of these results are doubtful; see the notes after them.", "values": {"host_band_gap_eV": 2.97, "stable_charges": [1, 0], "transition_levels": [{"charges": "+1/0", "above_valence_band_eV": 2.95, "below_conduction_band_eV": 0.02, "kind": "shallow donor"}], "formation_energy_with_fermi_level_at_valence_band_top_eV": {"+1": -2.49, "0": 0.46}, "formation_energy_with_fermi_level_in_mid_gap_eV": -1.01, "growth_for_these_energies": {"favours_the_defect": "most", "chemical_potentials_from_elements_at_0_K_eV": {"F": -3.42, "O": -2.62}, "in_equilibrium_with": ["the phases into which the crystal would decompose, in its place", "solid GeO₂ from the Materials Project", "solid SnF₂ from the Materials Project"]}}, "structure": {"cell": {"a": 6.428, "b": 6.545, "c": 3.043}, "sites": [["Sn", "2a", 0, 0, 0], ["Ge", "2c", 0.5, 0, 0.5], ["O", "4h", 0.2084, 0, 0.5], ["O", "4i", 0, 0.3166, 0]], "relaxed_in": "r²SCAN", "starting_structure": "a calculated one from the Open Quantum Materials Database"}, "ground_state": {"method": "r²SCAN", "program": "our DFT code", "energy_above_hull_meV_per_atom": 51, "magnetic_order": "none"}, "notes_on_the_results": {"notes": ["Aligned by the mean electrostatic potential, HSE06's valence-band top lies 0.91 eV below r²SCAN's, and its conduction-band bottom 0.23 eV above r²SCAN's, whose gap is 1.82 eV with the supercell's settings. These values leave out spin–orbit coupling, which hardly changes the ground state's gap. Unless it is said below, a deep level stays put while those edges move, so its depth changes by that edge's shift.", "The level (+1/0) is shallow: no deeper state of its electron was found by a search that began in PBEsol, and a hydrogen-like model with a calculated band mass of 0.23 free-electron masses binds it by roughly 0.02 eV.", "At a charge of +1, it has 2 Ge at 2.11 to 2.17 Å, 1 Sn at 2.16 Å and 1 O at 2.42 Å, where O had 2 Ge at 1.94 Å, 1 Sn at 2.07 Å and 1 O at 2.40 Å.", "These energies put the crystal 51 meV per atom above its competing phases of other formulas, so it is taken as level with them, which narrows the chemical potentials' range or fixes them.", "At a charge of −1 the extra electrons spread widely from each of the search's usual starting structures that settled in PBEsol, whose conduction band lies too low. So four distorted starting structures were relaxed again at a k-point where that band lies 1.05 eV higher. None gave a settled structure with those electrons localised in the gap. A DX centre isn't ruled out.", "F₂ and O₂ are taken as no richer than at 1000 K and 1 bar, and all else is at 0 K. With the Fermi level less than 2.49 eV above the valence-band top its energy is below zero, so it would form until it had pushed the Fermi level back. No growth is in equilibrium with so unstable a crystal. Its own atoms' chemical potentials are on average 0.05 eV higher than those that are used, and one element's may be several times that, which would shift the formation energies, but not the levels.", "Only the nearest neighbours are listed, so longer bonds may be left out. HSE06 often makes so wide a gap too narrow, by a few tenths of an eV or, in the widest, by over 2 eV, so levels may lie further from one edge or both than is given, and one just inside the true gap may be missed. The edges' error also passes into the formation energies of charged states, and of those with a shallow or localised carrier."]}, "run_times": {"this_property": ["Our DFT code, r²SCAN single point (6 atoms, 128 k-points): 4 s on 4 vCPUs (Intel Xeon 6975P-C).", "Our DFT code, HSE06 single point (6 atoms, 128 k-points): 8 s on 16 vCPUs (Intel Xeon).", "Our DFT code, r²SCAN single point with band energies (6 atoms, 432 k-points, bands at 4 k-points): 6 s on 4 vCPUs (Intel Xeon 6975P-C).", "Our DFT code, r²SCAN DFPT Γ-point phonons, permittivity and Born charges with their ground state (6 atoms, 216 k-points, further k-points of its own for the field's response): 48 s on 4 vCPUs (Intel Xeon 6975P-C).", "pydefect, finite-size charge corrections, 10 runs: 1 to 4 s each on 4 vCPUs, summing to 22 s.", "Its runs, timed or not, include those on the perfect crystal, and any on an element, but not those behind its hull of competing phases."]}}